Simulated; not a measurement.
{"formula": "Ta2Si", "space_group": "I4/mcm", "property": "lattice thermal conductivity", "of": {"temperature_K": 600}, "method": {"name": "the phonons' Boltzmann equation with three-phonon, four-phonon and isotope scattering but none by electrons, and wave-like tunnelling between branches, on forces from r²SCAN", "program": "The DFT code, phono3py 4.13 and FourPhonon 1.3, with our own scripts for the force constants", "known_error": "In our test on six metals, against the lattice's part in published calculations that have the electrons' scattering, three came within 15% and three were about 2 to 4 times too high, and four carbides and nitrides that we checked for their high values were 4 to 9 times too high."}, "notes": ["The conductivity is a mean over directions, for the perfect lattice as it is at 0 K, whether or not that survives to this temperature.", "The force constants were fitted to the forces in 108 randomly displaced supercells, without the long-range forces of Born charges, which need a gap.", "In r²SCAN the crystal has no gap, or one of under 0.1 eV. Heat that electrons carry, which is most of a good metal's, is left out, and so is their scattering of phonons. In our test, InAs, InSb and black phosphorus, whose calculated gaps are under 0.1 eV, came within 13% of their measured conductivities. Cu, TiC and θ-TaN came within 15% of the lattice's part in published calculations that have that scattering, but W was 4 times as high. Al was about 2 to 3.5 times as high as published even without it.", "The strongest bonds set the cubic forces' share, which says little of a loosely held atom.", "The carriers' medians are weighted by the heat that each mode carries, and that of the free path needn't be the product of the other two. These medians follow whichever modes still carry the heat, so more scattering can raise them.", "Branches are counted from the lowest at each wavevector.", "The phonons' mesh has 2,106 wavevectors, and a listed mode's share of the heat is that of all its equivalent wavevectors together. The modes nearest Γ also stand for the longer waves that the mesh misses, so their shares, and those of the lowest frequencies, depend on the mesh. The four-phonon rates are sampled at random, so the lifetime and share of a mode that is scattered mostly that way can be far off.", "The grains' walls are taken to scatter every phonon.", "The heat capacity and the diffusivity too are the vibrations' alone.", "The supercells' electrons are smeared by 0.2 eV, which weakens any anomaly that comes from the Fermi surface.", "Wavevectors q are in the reciprocal axes of the conventional cell.", "The values leave out spin–orbit coupling."], "caution": "Some of these results are doubtful; see the notes after them.", "structure": {"cell": {"a": 6.169, "c": 5.048}, "sites": [["Ta", "8h", 0.1636, 0.6636, 0], ["Si", "4a", 0, 0, 0.25]], "relaxed_in": "r²SCAN", "starting_structure": "a calculated one from the Materials Project"}, "values": {"conductivity_W_per_m_K": 20, "conductivity_by_axis_W_per_m_K": {"a": 19, "b": 19, "c": 22}, "isotopically_pure_conductivity_W_per_m_K": 20, "conductivity_in_100_nm_grains_W_per_m_K": 12, "lattice_thermal_diffusivity_mm2_per_s": 7.9, "isochoric_heat_capacity_MJ_per_m3_K": 2.51, "heat_carriers": {"median_free_path_nm": 50, "median_speed_km_per_s": 2.2, "median_lifetime_ps": 27, "percent_of_heat_capacity_that_carries_half_the_heat": 5.0}, "frequency_below_which_heat_is_carried_cm-1": {"50%": 99, "90%": 148}, "percent_of_heat_by_frequency_cm-1": {"0 to 40": 10, "40 to 60": 9, "60 to 80": 15, "80 to 100": 17, "100 to 120": 17, "120 to 140": 17, "140 to 160": 9, "160 to 180": 2, "over 180": 5}, "percent_of_heat_by_branch": {"1": 19, "2": 14, "3": 27, "4": 10, "5": 4, "6": 6, "7 to 18": 20}, "modes_that_carry_the_most_heat": [{"branch": 3, "at": "q = (1/9, 0, 0)", "equivalent_wavevectors": 4, "frequency_cm-1": 31, "speed_km_per_s": 5.0, "lifetime_ps": 120, "percent_of_heat": 2.7}, {"branch": 3, "at": "q = (2/9, 1/9, 1/13)", "equivalent_wavevectors": 16, "frequency_cm-1": 74, "speed_km_per_s": 4.6, "lifetime_ps": 32, "percent_of_heat": 1.4}, {"branch": 3, "at": "q = (0, 0, 1/13)", "equivalent_wavevectors": 2, "frequency_cm-1": 26, "speed_km_per_s": 5.1, "lifetime_ps": 160, "percent_of_heat": 1.4}, {"branch": 3, "at": "q = (1/9, 0, 1/13)", "equivalent_wavevectors": 8, "frequency_cm-1": 42, "speed_km_per_s": 5.2, "lifetime_ps": 36, "percent_of_heat": 1.3}, {"branch": 1, "at": "q = (1/9, 0, 1/13)", "equivalent_wavevectors": 8, "frequency_cm-1": 22, "speed_km_per_s": 2.7, "lifetime_ps": 110, "percent_of_heat": 1.1}, {"branch": 3, "at": "q = (2/9, 1/9, 0)", "equivalent_wavevectors": 8, "frequency_cm-1": 69, "speed_km_per_s": 4.7, "lifetime_ps": 36, "percent_of_heat": 0.9}, {"branch": 3, "at": "q = (2/9, 1/9, 2/13)", "equivalent_wavevectors": 16, "frequency_cm-1": 86, "speed_km_per_s": 4.3, "lifetime_ps": 23, "percent_of_heat": 0.9}, {"branch": 3, "at": "q = (1/3, 1/9, 1/13)", "equivalent_wavevectors": 16, "frequency_cm-1": 95, "speed_km_per_s": 3.8, "lifetime_ps": 26, "percent_of_heat": 0.7}], "heat_capacity_weighted_anharmonic_linewidth_percent_of_frequency": 0.46, "cubic_forces_at_classical_thermal_displacements_percent_of_harmonic": 15, "four_phonon_percent_of_heat_carrying_phonons_scattering": 27, "tunnelling_percent_of_conductivity": 0}, "ground_state": {"method": "r²SCAN", "program": "dft", "energy_above_hull_meV_per_atom": 0, "magnetic_order": "none"}, "notes_on_the_results": {"notes": ["Its phonons live so long that scattering by electrons, which is left out, may well dominate. So the conductivity may be several times too high, and fall too fast with temperature.", "The conductivity would be 71% higher without four-phonon scattering, and 7% lower in the relaxation-time approximation. The rise without four-phonon scattering is more than those collisions' share suggests, partly since it rests on modes with little other scattering, which are sampled coarsely.", "Our own correction for the longest sound waves, which phono3py's mesh samples poorly, gives 5% of the conductivity.", "A separate calculation of its harmonic spectrum, by frozen waves, found no imaginary mode at its own wavevectors.", "The remaining notes are on the crystal's structure and ground state.", "Spin–orbit coupling takes the ground state's density of states at the Fermi level from 0.47 to 0.37 per eV per atom."]}, "run_times": {"this_property": ["Drawing of randomly displaced supercells: 1 s on 4 vCPUs (AMD EPYC).", "r²SCAN single point, 92 runs: from 4 s (18 atoms, 60 k-points) to 84 s (30 atoms, 96 k-points) on 16 vCPUs, summing to 25 min.", "r²SCAN single point, 20 runs (18 atoms): from 17 s to 29 s (both of those: 50 k-points) on 4 vCPUs, summing to 7.5 min.", "phono3py and FourPhonon, phonon Boltzmann transport with three-phonon scattering and randomly sampled four-phonon processes, after a fit of force constants to given forces (6 atoms, 2,106 three-phonon q-points): 2.6 min on 16 vCPUs (AMD EPYC).", "Together these used 7.9 vCPU-hours."]}}